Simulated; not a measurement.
{"step": "Al(CH3)Cl* → Al(CH3)* + Cl*", "face": "NiAl(100)", "about": "Part of a network of reactions for the thermal atomic layer deposition of NiAl on itself. The slab was cut from the crystal at rev-vdW-DF2's lattice (a = 2.881 Å), and is 8.6 Å thick, with its lowest 57% of atoms held and Al outermost. In rev-vdW-DF2 its surface energy is 26% above that of the lowest face that was tried, (110), at chemical potentials midway between those of the film's equilibria with its two neighbouring solids. In rev-vdW-DF2's tests of this slab with Cl, CO and an adatom, a finer k-mesh than the energies' moved an energy of adsorption by up to 0.02 eV (1.4%), a wider cell (where the site was the same) by 0.007 eV (0.4%), and more held layers by 0.03 eV (1.9%), where the percentages are of those energies' mean size.", "method": "Plane-wave PAW DFT in our DFT code. rev-vdW-DF2 made the structures and vibrations, from starts that learned potentials proposed, and r²SCAN+rVV10, optB88-vdW and RPBE are single points on those structures. optB88-vdW is close kin to rev-vdW-DF2, so their agreement shows little, and RPBE has no dispersion, so it binds large fragments too weakly. A star marks what is adsorbed. Each fragment is alone in its cell on a clean face, where a film that grows is crowded and rough. Energies are electronic, with no zero-point energy unless they say so. The slab is Al48Ni36, with its lowest 48 atoms held, in a cell of 1.00 nm² by 27.5 Å, with a dipole correction. Its k-mesh is 2×2 shifted for structures and 3×3 shifted for energies, which are extrapolated from a Gaussian smearing of 0.2 eV. Each energy had a search for lower electronic states. rev-vdW-DF2's also tested for a magnet, and the other methods have spin only where it found one. Wavenumbers are with the slab held still, so by the reduced mass the stretch of a bond to one of its atoms is too low, by up to about half where that atom is much the lighter. Reactants and products are each at their lowest found, and apart, from runs that aren't among those timed here. Atoms count as bonded within 1.22 times the sum of their covalent radii plus 0.1 Å, and hollows of different stacking aren't told apart.", "search": "The learned potential PET-MAD began 18 scans and 40 guesses with the bonds half made, and refined the lowest, which it also tried at 24 other places. Another learned potential climbed from 32 copies of the lowest tops. DFT tried 3 of the lowest paths, and a lower one may exist. Moves between sites and conformers are taken to be faster than the step. One calculator jumped between all these structures, which is the likely cause of any warning on its trajectory's energy.", "known_errors": ["Against 15 barriers of small molecules on Ru, Rh, Ir and NiAl, derived from measurements (three are those of functionals that match molecular beams, one of them RPBE), the mean absolute error was 0.41 eV (46% of the mean size) in rev-vdW-DF2, 0.50 (55%) in r²SCAN+rVV10, 0.35 (39%) in optB88-vdW and 0.16 (18%) in RPBE. On average rev-vdW-DF2 put the 7 from the gas 0.56 eV (77%) too low, the 5 splittings on the surface 0.29 eV (31%) too low and the 3 recombinations 0.28 eV (22%) too high. In rev-vdW-DF2, 29 differences between them of over 0.2 eV (0.87 on average) were 58% off, and 86% had the right sign. So rev-vdW-DF2 missed our pass mark (0.2 eV and 25%, with differences under 50% off and 85% right in sign). RPBE met it. Trends between faces are barely tested. No measured case had a halogen, a precursor or a large ligand, or was on Mo or a silicide.", "In all 26 whole reactions that were checked against tabulated enthalpies (of metal halides, carbonyls and RuO₄), all four methods put the way from the gaseous precursor to the film too far uphill, by a mean 1.6 to 1.9 eV a molecule (47% to 57% of the mean size). Their spread doesn't show this error, and how it's shared among the steps is unknown.", "A random 162 steps were searched again on PET-MAD alone, about three times as hard and from another seed. In rev-vdW-DF2 its top was over 0.1 eV lower (about 14% of a typical barrier) in 24, and that much higher in 11. Only 10 of the lower ones were converged saddles that lead to the products, and those were at most 0.5 eV lower.", "As a test of the program alone, VASP made r²SCAN+rVV10 single points on the same structures for 1099 steps of smaller fragments without spin. Its barriers differed from our DFT code's by a mean 0.004 eV (0.6% of their mean size), and by at most 0.03."], "outcome": "The top is a saddle that was converged on DFT's forces, with a negative curvature along its mode. DFT relaxations from its two sides gave the structures before and after it. Those could stop at 0.05 eV/Å, so either may be a shelf and no true minimum.", "top_above_the_reactants_eV": {"rev-vdW-DF2": 0.11, "r²SCAN+rVV10": 0.16, "optB88-vdW": 0.09, "RPBE": 0.09, "range": "0.07 eV, 62% of their mean size (0.07 eV without RPBE)"}, "reaction_energy_eV": {"rev-vdW-DF2": -0.55, "r²SCAN+rVV10": -0.61, "optB88-vdW": -0.54, "RPBE": -0.64, "range": "0.10 eV, 17% of their mean size (0.07 eV without RPBE)", "signs": "agree"}, "rates": {"about": "By transition-state theory, at kT/h over the highest in free energy of the top and the two sides, with no tunnelling, diffusion or count of equivalent paths. Where two fragments meet, a constant is per site, and is to be multiplied by both coverages. The adsorbate's atoms vibrate harmonically on a rigid slab, with imaginary modes and those under 50 cm⁻¹ raised to that, which understates the entropy of what is loosely bound.", "°C": [200, 300, 400], "forward": {"rev-vdW-DF2_zero_point_change_to_the_top_eV": -0.01, "rev-vdW-DF2_prefactor_over_the_top_at_300_°C_per_s": "8.6e+12", "log10_rate_constant_per_s": {"rev-vdW-DF2": [11.9, 12.1, 12.3], "r²SCAN+rVV10": [11.3, 11.6, 11.8], "optB88-vdW": [12.1, 12.3, 12.4], "RPBE": [12.2, 12.3, 12.4], "range": [0.9, 0.7, 0.6], "range_without_RPBE": [0.8, 0.7, 0.6]}}, "backward": {"rev-vdW-DF2_zero_point_change_to_the_top_eV": -0.01, "rev-vdW-DF2_prefactor_over_the_top_at_300_°C_per_s": "4.3e+12", "log10_rate_constant_per_s": {"rev-vdW-DF2": [5.7, 7.0, 7.8], "r²SCAN+rVV10": [4.5, 5.9, 7.0], "optB88-vdW": [6.0, 7.2, 8.0], "RPBE": [5.0, 6.3, 7.3], "range": [1.5, 1.3, 1.0], "range_without_RPBE": [1.5, 1.3, 1.0]}}}, "in_rev-vdW-DF2": {"apart": {"Al(CH3)Cl*": "Al to 2 Al; Cl to 1 Al", "Al(CH3)*": "Al to 4 Al", "Cl*": "Cl to 2 Al"}, "along_the_path": {"before": {"eV_against_the_top_on_the_structures_mesh": -0.11, "parting_Al1–Cl6_Å": 2.44, "bonded": "Al to 2 Al; Cl to 1 Al"}, "top": {"eV_against_the_top_on_the_structures_mesh": 0.0, "parting_Al1–Cl6_Å": 2.99, "bonded": "Al to 2 Al; Cl to 1 Al"}, "after": {"eV_against_the_top_on_the_structures_mesh": -0.54, "parting_Al1–Cl6_Å": 4.51, "bonded": "Al to 4 Al; Cl to 1 Al"}}, "at_the_top": {"bonds_to_the_slab_Å": {"Al1–Al(s)": [2.55, 2.61], "Cl6–Al(s)": [2.24]}, "own_bonds_Å": {"Al1–C2": 1.96, "C2–H3": 1.1, "C2–H4": 1.1, "C2–H5": 1.1}, "bader_charge_e": "not given, as its basins were doubtful", "work_function_eV": {"clean": 4.22, "with_it": 4.44}, "largest_move_of_a_slab_atom_Å": 0.17, "wavenumbers_cm-1": "92i 58 61 69 82 96 165 212 258 623 632 639 1163 1393 1394 2936 3017 3020", "structure_Å": "Al1 0.00 0.00 2.16; C2 -0.27 0.18 4.10; H3 -0.12 -0.79 4.60; H4 0.43 0.90 4.53; H5 -1.30 0.52 4.31; Cl6 2.88 -0.78 2.31; Al(s) 0.85 1.06 0.00; Al(s) -0.69 -1.41 0.09; Al(s) 3.26 -0.62 0.11"}}, "run_times": ["a search for a fragment's poses with the learned potential PET-MAD (90 atoms): 464 s on 16 vCPUs (AMD EPYC).", "a search for a step's saddles with the learned potential PET-MAD (90 atoms): 927 s on 16 vCPUs (Intel Xeon).", "rev-vdW-DF2 search for a saddle and its ends in our DFT code, with the learned potential PET-MAD choosing the steps (90 atoms): 1,873 s on 16 vCPUs (Intel Xeon).", "rev-vdW-DF2 relaxation of a slab in our DFT code (84 atoms): 53 s on 16 vCPUs (Intel Xeon).", "rev-vdW-DF2 single point on a slab in our DFT code, with a search for lower electronic states, 3 runs (84 to 90 atoms): 37 to 343 s each on 16 vCPUs (AMD EPYC, Intel Xeon).", "r²SCAN+rVV10 single point on a slab in our DFT code, with a search for lower electronic states, 2 runs (84 to 90 atoms): 130 to 156 s each on 16 vCPUs (AMD EPYC).", "optB88-vdW single point on a slab in our DFT code, with a search for lower electronic states, 2 runs (84 to 90 atoms): 71 to 73 s each on 16 vCPUs (Intel Xeon).", "RPBE single point on a slab in our DFT code, with a search for lower electronic states, 2 runs (84 to 90 atoms): 44 to 50 s each on 16 vCPUs (AMD EPYC, Intel Xeon).", "searches for saddles and their ends with a learned potential, and not DFT (90 atoms): 12 s on one shared H100.", "rev-vdW-DF2 force constants of an adsorbate by finite differences in our DFT code (90 atoms): 519 s on 16 vCPUs (AMD EPYC)."]}